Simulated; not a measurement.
{"formula": "Ti3Ge", "space_group": "I-4", "property": "a calculation that gave no result", "of": {"calculation": "the phonons' Boltzmann equation", "settings": {"functional": "r2SCAN", "temperature": 300, "grain": 100}}, "method": {"name": "the phonons' Boltzmann equation, for the crystal as relaxed in r²SCAN", "program": "dft"}, "notes": ["The remaining notes are on the crystal's structure and ground state.", "A real form can lie above another if it is made at high pressure or temperature. DFT can also misrank two forms, as r²SCAN puts rutile above anatase, and hcp Co above bcc."], "caution": "The crystal's structure or ground state is in some doubt; see the notes after the results.", "structure": {"cell": {"a": 10.205, "c": 5.143}, "sites": [["Ti", "8g", 0.0281, 0.1449, 0.2312], ["Ti", "8g", 0.0833, 0.6073, 0.0357], ["Ti", "8g", 0.1843, 0.7172, 0.4933], ["Ge", "8g", 0.037, 0.2081, 0.7262]], "relaxed_in": "r²SCAN", "starting_structure": "a calculated one from the Materials Project"}, "ground_state": {"method": "r²SCAN", "program": "dft", "energy_above_hull_meV_per_atom": 16, "magnetic_order": "antiferromagnetic", "kind_of_order_is_decided_in_this_method": false}, "notes_on_the_results": {"notes": ["The conductivity isn't settled, since in 2 of the first 2 pairs of displaced supercells the electrons settled with other magnetic moments than the crystal's at rest. The supercells have other k-points and another smearing than the ground state, which can change a metal's moments too.", "The remaining notes are on the crystal's structure and ground state.", "Another structure of this formula, one built by analogy in space group P4_2/n, lies 10 meV per atom below the crystal.", "The magnetic order is undecided, since the lowest states are too close to rank with confidence. DFT often gives a metal weak moments that the real one lacks, so this one's may not be real."]}, "run_times": {"this_calculation": ["Drawing of randomly displaced supercells: 1 s on 4 vCPUs (AMD EPYC).", "r²SCAN single point, 4 runs (spin-polarised): from 4.2 min (48 atoms, 36 k-points) to 13 min (80 atoms, 18 k-points) on 16 vCPUs (AMD EPYC), summing to 33 min.", "Together these used 8.8 vCPU-hours."]}}